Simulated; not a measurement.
{"formula": "Ba2SiSe2S2", "space_group": "P2_1/m", "property": "large polarons", "method": {"name": "r²SCAN+rVV10, by Fröhlich's model and Feynman's solution of it, from the band masses, the Born charges and the vibrations at Γ, with the response to a field in r²SCAN", "program": "dft", "known_error": "In our tests on six simple semiconductors and halides, the electrons' coupling lay within 20% of the value that follows from measurements in five (listed by Devreese, arXiv:cond-mat/0004497) and was half of it in CuCl (whose measured phonon we took from memory), and holes, edges of d or f bands and compounds of Pb, Bi or Po weren't tested."}, "notes": ["Spin–orbit coupling is left out. Where an edge is made of the levels of Se, other than s levels, it can change that carrier's mass severalfold, and the other values change with the mass.", "Masses are in electron masses, at the polar phonons' energy from each band edge, and α is the Fröhlich coupling. The model leaves out short-range forces, which can trap a carrier whatever its α.", "Here k is in the reciprocal vectors of the cell that is given.", "The remaining notes are on the crystal's structure and ground state.", "The gap in r²SCAN+rVV10 is typically 20 to 30% too narrow, by our tests."], "values": {"electron_frohlich_coupling": null, "electron_polaron_binding_meV": null, "electron_polaron_mass_m_e": null, "hole_frohlich_coupling": 3.51, "hole_polaron_binding_meV": 83, "hole_polaron_mass_m_e": 3.7, "mean_longitudinal_polar_phonon_meV": 22}, "structure": {"cell": {"a": 6.851, "b": 6.801, "c": 9.001, "beta": 108.96}, "sites": [["Ba", "2e", 0.208, 0.25, 0.0418], ["Ba", "2e", 0.2745, 0.25, 0.5724], ["Si", "2e", 0.8013, 0.25, 0.2127], ["Se", "2e", 0.5938, 0.25, 0.3654], ["Se", "2e", 0.6426, 0.25, 0.9467], ["S", "4f", 0.0025, 0.502, 0.7304]], "relaxed_in": "r²SCAN+rVV10", "starting_structure": "a calculated one from the Open Quantum Materials Database"}, "ground_state": {"method": "r²SCAN+rVV10", "program": "dft", "energy_above_hull_meV_per_atom": 0, "magnetic_order": "none"}, "notes_on_the_results": {"notes": ["ε∞ is 4.81 and ε₀ is 10.5, and 1/ε∞ − 1/ε₀, as a mean over directions, is 0.113. The longitudinal polar modes that screen most lie between 11 and 56 meV. One mean stands for them only roughly.", "Electrons, at a point near k = (0.5, 0.37, 0): the conductivity mass is 0.88, and α uses ⟨√m⟩² = 0.79. Summed over the polar modes, α is 2.62, and with a mean phonon of 22 meV the length √(ħ/2mω) is 14.9 Å. The polaron is bound by 59.1 meV, and its mass is 1.6. By direction and band, the masses run from about 0.40 to 1.5 or more, so one mass stands for them only roughly. The conductivity mass and the polaron's mass are unsure, since they depend on how the band is interpolated and averaged between the calculated directions. None of these numbers for the electrons counts as a value, since in r²SCAN+rVV10 another valley at a point near k = (0.38, 0, 0.08), or a flat stretch of the band, lies within 0.05 eV of their edge, and the model leaves that out.", "Holes, at Γ: the conductivity mass is 1.2, and α uses ⟨√m⟩² = 1.5. Summed over the polar modes, α is 3.51, and with a mean phonon of 22 meV the length √(ħ/2mω) is 10.5 Å. The polaron is bound by 83.0 meV, and its mass is 3.7. With the band's anisotropy, the coupling adds to the polaron's mass, to first order, as α = 5.04 would in a round band. By direction and band, the masses run from about 0.46 to 9.2 or more, so one mass stands for them only roughly. The band is no ellipsoid, and by a rough estimate its warping could change the polaron's mass by a tenth to a fifth.", "Each band within 0.12 eV of an edge is calculated out to 0.4 Å⁻¹ from it, and interpolated smoothly between the calculated directions. The conductivity mass is from the carriers' mean squared speed in those bands, by Boltzmann's weights. Their kT is set to two fifths of the phonons' energy, so that a parabolic band's current would be carried at that energy.", "For the coupling and the range of masses, a band is taken as a parabola in each direction, which understates α and the polaron's mass where it flattens further out. Where it doesn't reach the phonons' energy, the parabola is fitted where it comes nearest to that, and is rough. In the coupling, a split-off band counts by its Boltzmann factor at 300 K, or is left out if it's over 0.04 eV away and flat in some direction. A polaron's mass is the conductivity mass times the factor that Feynman's whole solution gives for the ellipsoid that best fits its band."]}, "run_times": {"this_property": ["r²SCAN+rVV10 finite-difference Γ-point phonons with their ground state (14 atoms, 24 k-points): 90 s on 16 vCPUs (AMD EPYC).", "r²SCAN DFPT permittivity and Born charges with their ground state (14 atoms, 24 k-points, further k-points of its own for the field's response): 25 s on 16 vCPUs (AMD EPYC).", "r²SCAN+rVV10 single point with band energies, 2 runs (14 atoms, 24 k-points): 17 s (bands at 105 k-points) and 21 s (bands at 197 k-points) on 16 vCPUs (AMD EPYC).", "r²SCAN+rVV10 single point with band energies, 3 runs (14 atoms, 24 k-points): from 9 s (bands at 1 k-point) to 24 s (bands at 15 k-points) on 4 vCPUs (AMD EPYC), summing to 49 s.", "r²SCAN+rVV10 single point with band energies (14 atoms, 24 k-points, bands at 10 k-points): 46 s on 4 vCPUs (Intel Xeon).", "Together these used 47 vCPU-minutes."]}}